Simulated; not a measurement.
{"formula": "GeO", "space_group": "Imm2", "property": "electronic permittivity and Born charges", "method": {"name": "HSE06 perturbation theory, with the ions held, on the structure from r²SCAN+rVV10", "program": "dft", "known_error": "In our tests of HSE06 on 19 crystals without moments, the electronic permittivity was typically 2% from the measured one, and at worst 35% too low."}, "notes": ["The indices and the reflectance, at normal incidence, hold well below the gap and above the vibrations, and the polarisability is by Clausius and Mossotti's relation. A single permittivity is a mean over directions, and the single index and the reflectance follow from the mean electronic permittivity. The principal indices are listed lowest first, and the birefringence is their spread.", "Tensors have x along a and y in the plane of a and b, and a Born tensor is that of the atom at its site's listed position, with a row for each direction of the field.", "The structure's stability wasn't tested in HSE06.", "The remaining notes are on the crystal's structure and ground state.", "The gap in r²SCAN+rVV10 is typically 20 to 30% too narrow, by our tests."], "caution": "The crystal's structure or ground state is in some doubt; see the notes after the results.", "values": {"electronic_permittivity": 3.81, "refractive_index": 1.95, "principal_refractive_indices": [1.757, 1.868, 2.204], "birefringence": 0.446, "reflectance_below_the_gap": 0.104, "electronic_polarisability_Å3_per_formula_unit": 4.58, "electronic_permittivity_tensor": [[4.86, 0, 0], [0, 3.09, 0], [0, 0, 3.49]], "born_charges_e": [{"site": "Ge", "mean": 2.19, "tensor": [[2.77, 0, 0], [0, 1.56, -0.18], [0, 0.4, 2.23]]}, {"site": "O", "mean": -2.19, "tensor": [[-2.77, 0, 0], [0, -1.56, -0.76], [0, -1.63, -2.23]]}]}, "measured": ["Measured on GeO (amorphous): refractive index 1.78."], "structure": {"cell": {"a": 2.956, "b": 12.973, "c": 4.137}, "sites": [["Ge", "4d", 0, 0.1606, 0], ["O", "4d", 0, 0.2887, 0.244]], "relaxed_in": "r²SCAN+rVV10", "starting_structure": "a calculated one from the Alexandria database"}, "ground_state": {"method": "r²SCAN+rVV10", "program": "dft", "energy_above_hull_meV_per_atom": 265, "magnetic_order": "none"}, "notes_on_the_results": {"notes": ["Light that passes straight through the layers has indices of 1.868 and 2.204, which differ by 0.336.", "The remaining notes are on the crystal's structure and ground state.", "In a separate calculation of its elastic constants at 0 K, a strain lowered the structure's energy, so it came out mechanically unstable. These values are for it undistorted.", "Another structure of this formula, one built by analogy with a form of PbO, in space group Pca2_1, lies 95 meV per atom below the crystal."]}, "run_times": {"this_property": ["HSE06 single point (4 atoms, 64 k-points): 7 s on 16 vCPUs (Intel Xeon).", "HSE06 DFPT permittivity and Born charges with their ground state (4 atoms, 64 k-points, further k-points of its own for the field's response): 18 s on 16 vCPUs (Intel Xeon).", "Together these used 6.7 vCPU-minutes."]}}